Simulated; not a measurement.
{"formula": "CaLaAl3O7", "space_group": "P2_1", "property": "relaxed structure and formation energy", "method": {"name": "r²SCAN", "program": "dft", "known_error": "On oxides and halides in our tests, it missed measured formation enthalpies by 0.07 eV per atom and volumes by 1% on average. Its competing phases and elements may have used any of our builds. Put on one zero, their energies agreed within 0.13 meV per atom in nine of ten, but about one magnetic run in fifty ended in another state."}, "notes": ["A learned potential took the relaxation's first steps, and DFT finished it. No distortion of lower symmetry was looked for, except any that an order of spins or orbitals brings, so the crystal may be unstable against one.", "The hull is built from a list of measured and predicted phases of these elements, in the same method. Most of those were relaxed by a learned potential and then loosely by DFT, which in a few left the potential's cell as it was.", "A label such as Al1 counts that element's sites, in the structure's order.", "The formation energy is relative to fcc Ca, double hcp La, fcc Al and O₂ molecules.", "The relaxed crystal is itself among the listed phases, one from the Materials Project.", "The gap in r²SCAN is typically 20 to 30% too narrow, by our tests."], "values": {"formation_energy_eV_per_atom": -3.437, "energy_above_hull_meV_per_atom": 10, "cohesive_energy_eV_per_atom": 6.49, "band_gap_eV": 5.01, "gap_is_direct": false, "least_direct_gap_eV": 5.18, "density_g_per_cm3": 3.93, "volume_Å3_per_atom": 13.08, "magnetic_order": "none", "dimensions_of_bonding": 3, "is_polar": true, "nearest_neighbours_Å": {"Al–O": 1.73, "Ca–O": 2.38, "La–O": 2.46}, "neighbours": {"Ca": "8 O (6 at 2.38 to 2.64 and 2 at 3.05 to 3.06 Å) and 1 Al at 3.07 Å", "La": "8 O at 2.46 to 2.78 Å [distorted LaO₈ square antiprism]", "Al1, Al2 and Al3": "4 O at 1.73 to 1.78 Å [AlO₄ tetrahedron, angles 100 to 119°]", "O1": "1 Al at 1.73 Å, 2 La at 2.48 and 2.54 Å and 1 Ca at 2.64 Å", "O2": "1 Al at 1.74 Å, 2 Ca at 2.41 and 2.59 Å and 1 La at 2.49 Å", "O3 and O7": "2 Al at 1.74 to 1.77 Å (120 to 130° apart), 1 Ca at 2.41 to 2.47 Å and 1 La at 2.54 to 2.78 Å", "O4": "2 Al at 1.77 and 1.78 Å (116° apart) and 2 La at 2.55 and 2.77 Å", "O5": "2 Al at 1.75 Å (118° apart) and 2 Ca at 2.38 and 3.06 Å", "O6": "2 Al at 1.75 Å (115° apart), 1 La at 2.46 Å and 1 Ca at 3.05 Å"}, "shortest_distances_of_other_pairs_Å": {"Al–Al": 2.96, "La–Al": 3.24, "Ca–La": 3.57}, "lowest_mixture_of_other_formulas": [{"formula": "CaAl2O4", "space_group": "P2_1/m", "share_of_atoms": 0.583, "formation_energy_eV_per_atom": -3.327, "structure_is_from": "the Materials Project"}, {"formula": "LaAlO3", "space_group": "R-3c", "share_of_atoms": 0.417, "formation_energy_eV_per_atom": -3.617, "structure_is_from": "the Materials Project"}], "energy_above_that_mixture_meV_per_atom": 10}, "structure": {"cell": {"a": 5.158, "b": 7.807, "c": 7.796, "beta": 90.33}, "sites": [["Ca", "2a", 0.0209, 0, 0.4196], ["La", "2a", 0.0043, 0.6762, 0.0959], ["Al", "2a", 0.4636, 0.194, 0.5991], ["Al", "2a", 0.4579, 0.4813, 0.8853], ["Al", "2a", 0.5007, 0.8364, 0.757], ["O", "2a", 0.2064, 0.9734, 0.1057], ["O", "2a", 0.2004, 0.6922, 0.3877], ["O", "2a", 0.3109, 1.0043, 0.6728], ["O", "2a", 0.298, 0.4148, 0.0762], ["O", "2a", 0.3174, 0.233, 0.4002], ["O", "2a", 0.3061, 0.6799, 0.8534], ["O", "2a", 0.3183, 0.3487, 0.7311]], "relaxed_in": "r²SCAN", "before_relaxation": {"source": "a calculated one from the Materials Project", "space_group": "P2_1", "cell": {"a": 5.206, "b": 7.875, "c": 7.871, "beta": 90.76}, "sites": [["Ca", "2a", 0.013, 0, 0.4209], ["La", "2a", 0.0134, 0.6745, 0.0953], ["Al", "2a", 0.4582, 0.1913, 0.6028], ["Al", "2a", 0.4611, 0.4786, 0.8896], ["Al", "2a", 0.4995, 0.8353, 0.7506], ["O", "2a", 0.2024, 0.9719, 0.1019], ["O", "2a", 0.2054, 0.6897, 0.3838], ["O", "2a", 0.3031, 0.999, 0.6651], ["O", "2a", 0.305, 0.4217, 0.0831], ["O", "2a", 0.3093, 0.2399, 0.4061], ["O", "2a", 0.3099, 0.6755, 0.8468], ["O", "2a", 0.3162, 0.3392, 0.7433]]}}, "notes_on_the_results": {"notes": ["Through its 8 O, Ca shares a face with 1 La, edges with 2 Ca, 2 La and 3 Al, and corners with 7 Al. Through its 8 O, La shares a face with 1 Ca, edges with 2 Ca, 2 La and 3 Al, and corners with 7 Al. Through its 4 O, Al1 shares edges with 2 Ca and 1 La, and corners with 2 Ca, 1 La and 3 Al (Al–O–Al 118 to 130°). Through its 4 O, Al2 shares edges with 1 Ca and 2 La, and corners with 1 Ca, 2 La and 3 Al (Al–O–Al 115 to 130°). Through its 4 O, Al3 shares corners with 4 Ca, 4 La and 4 Al (Al–O–Al 115 to 120°).", "Another structure of this formula, one from the Materials Project in space group Cmm2, lies 2 meV per atom above the crystal, which counts as a tie, and has nearly the same volume.", "No moments survive from a start with parallel spins.", "The band gap is indirect, from the zone-boundary point k = (0.5, 0, −0.5) to Γ. The least direct gap lies at Γ. Here k is in the reciprocal axes of the conventional cell."]}, "run_times": {"relaxation_and_ground_state": ["The learned potential PET-MAD, first guess at the structure, which DFT may not use (24 atoms): 15 s on 4 vCPUs (Intel Xeon).", "r²SCAN single point, 2 runs (24 atoms): 13 s (36 k-points, spin-polarised) and 18 s (126 k-points) on 16 vCPUs (AMD EPYC).", "r²SCAN relaxation (24 atoms, 36 k-points, 5 steps): 14 s on 16 vCPUs (AMD EPYC).", "r²SCAN single point with band energies, 2 runs (24 atoms, 36 k-points): 10 s (bands at 20 k-points) and 33 s (bands at 74 k-points) on 16 vCPUs (AMD EPYC).", "r²SCAN single point with band energies (24 atoms, 36 k-points, bands at 15 k-points): 26 s on 4 vCPUs (AMD EPYC).", "Together these used 26 vCPU-minutes."]}}